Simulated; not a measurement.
{"series": "Permittivity and gap: anatase TiO₂ with 2 Sc for Ti and 2 M for Ti in 8 formula units, in the lowest arrangement found, stress-free", "what_changes": "M", "about": "These values are gathered from the members' own records, and the series may have further members that aren't given here. A pair of members is compared in the methods that have both. The methods disagree on it if two put it in opposite orders, each by more than any stated margin, and it's otherwise too close to tell if one is within that margin. Signs are counted likewise. A percentage is null where the mean size is within the margin. Agreement between methods doesn't show that they're right.", "quantities": [{"quantity": "1000 over the mean static permittivity", "methods_and_checks": ["DFT in VASP at 0 K, in small ordered cells, from structures that the learned potential PET-MAD proposed. Each functional has its own relaxations. A ferroelectric cell's permittivity is that of one frozen domain. So a dopant or strain that makes it more polar can lower it here, and yet raise it at room temperature, by bringing the Curie point nearer. No such permittivity has a check against measurements. Of the checks against measurements that bear on such cells, r²SCAN+rVV10 passed 1 and missed 3, as the members' records say. It missed the check of changes with doping and alloying. A doped cell is one arrangement in one shape of cell, either of which can decide the sign of a change."], "members": [{"member": "Sb", "note": "As the cell repeats, its added Sc and Sb atoms form endless rows of sites under 4 Å apart.", "r²SCAN+rVV10": 52.6, "PBEsol": 50.2, "LDA": 54.5}, {"member": "Ta", "note": "As the cell repeats, its added Sc and Ta atoms form endless sheets of sites under 4 Å apart.", "r²SCAN+rVV10": 24.2, "PBEsol": 23.2, "LDA": 19.6}], "agreement": {"margin": 0.6, "all methods": {"on_each_member's_sign": {"agree": 2, "disagree": 0}, "on_each_pair's_order": {"agree": 1, "disagree": 0}}, "PBEsol against r²SCAN+rVV10": {"on_each_member's_sign": {"agree": 2, "disagree": 0}, "on_each_pair's_order": {"agree": 1, "disagree": 0}, "mean_difference": -1.7, "mean_absolute_difference_as_percent_of_the_mean_size": 4.4, "mean_absolute_difference_in_changes_between_members_as_percent_of_their_mean_size": 4.9}, "LDA against r²SCAN+rVV10": {"on_each_member's_sign": {"agree": 2, "disagree": 0}, "on_each_pair's_order": {"agree": 1, "disagree": 0}, "mean_difference": -1.35, "mean_absolute_difference_as_percent_of_the_mean_size": 8.5, "mean_absolute_difference_in_changes_between_members_as_percent_of_their_mean_size": 22.9}}}, {"quantity": "the permittivity between fields of ±1 MV/cm along the most polarisable axis", "methods_and_checks": ["DFT in VASP at 0 K, in small ordered cells, from structures that the learned potential PET-MAD proposed. Each functional has its own relaxations. Of the checks against measurements that bear on such cells, r²SCAN+rVV10 passed none and missed 1, as the members' records say. A doped cell is one arrangement in one shape of cell, either of which can decide the sign of a change."], "members": [{"member": "Sb", "note": "As the cell repeats, its added Sc and Sb atoms form endless rows of sites under 4 Å apart.", "r²SCAN+rVV10": 19.8, "PBEsol": 20.8, "LDA": 19.0}, {"member": "Ta", "note": "As the cell repeats, its added Sc and Ta atoms form endless sheets of sites under 4 Å apart.", "r²SCAN+rVV10": 49.4, "PBEsol": 53.3, "LDA": 46.5}], "agreement": {"margin": 1.4, "all methods": {"on_each_member's_sign": {"agree": 2, "disagree": 0}, "on_each_pair's_order": {"agree": 1, "disagree": 0}}, "PBEsol against r²SCAN+rVV10": {"on_each_member's_sign": {"agree": 2, "disagree": 0}, "on_each_pair's_order": {"agree": 1, "disagree": 0}, "mean_difference": 2.45, "mean_absolute_difference_as_percent_of_the_mean_size": 7.1, "mean_absolute_difference_in_changes_between_members_as_percent_of_their_mean_size": 9.8}, "LDA against r²SCAN+rVV10": {"on_each_member's_sign": {"agree": 2, "disagree": 0}, "on_each_pair's_order": {"agree": 1, "disagree": 0}, "mean_difference": -1.85, "mean_absolute_difference_as_percent_of_the_mean_size": 5.3, "mean_absolute_difference_in_changes_between_members_as_percent_of_their_mean_size": 7.1}}}, {"quantity": "the gap, in eV", "methods_and_checks": ["DFT in VASP at 0 K, in small ordered cells, from structures that the learned potential PET-MAD proposed. Each functional has its own relaxations, but for the hybrids and any G₀W₀, which are on the r²SCAN+rVV10 structures. Of the checks against measurements that bear on such cells, HSE06 passed 1 and missed none, as the members' records say. A doped cell is one arrangement in one shape of cell, either of which can decide the sign of a change."], "members": [{"member": "Sb", "note": "As the cell repeats, its added Sc and Sb atoms form endless rows of sites under 4 Å apart.", "r²SCAN+rVV10": 3.58, "PBEsol": 3.11, "LDA": 3.18, "HSE06": 4.87, "dielectric-dependent hybrid": 5.06}, {"member": "Ta", "note": "As the cell repeats, its added Sc and Ta atoms form endless sheets of sites under 4 Å apart.", "r²SCAN+rVV10": 2.6, "PBEsol": 2.24, "LDA": 2.11, "HSE06": 3.76, "dielectric-dependent hybrid": 3.86}], "agreement": {"margin": 0.02, "all methods": {"on_each_member's_sign": {"agree": 2, "disagree": 0}, "on_each_pair's_order": {"agree": 1, "disagree": 0}}, "PBEsol against r²SCAN+rVV10": {"on_each_member's_sign": {"agree": 2, "disagree": 0}, "on_each_pair's_order": {"agree": 1, "disagree": 0}, "mean_difference": -0.415, "mean_absolute_difference_as_percent_of_the_mean_size": 13.4, "mean_absolute_difference_in_changes_between_members_as_percent_of_their_mean_size": 11.2}, "LDA against r²SCAN+rVV10": {"on_each_member's_sign": {"agree": 2, "disagree": 0}, "on_each_pair's_order": {"agree": 1, "disagree": 0}, "mean_difference": -0.445, "mean_absolute_difference_as_percent_of_the_mean_size": 14.4, "mean_absolute_difference_in_changes_between_members_as_percent_of_their_mean_size": 9.2}, "HSE06 against r²SCAN+rVV10": {"on_each_member's_sign": {"agree": 2, "disagree": 0}, "on_each_pair's_order": {"agree": 1, "disagree": 0}, "mean_difference": 1.22, "mean_absolute_difference_as_percent_of_the_mean_size": 39.6, "mean_absolute_difference_in_changes_between_members_as_percent_of_their_mean_size": 13.3}, "dielectric-dependent hybrid against r²SCAN+rVV10": {"on_each_member's_sign": {"agree": 2, "disagree": 0}, "on_each_pair's_order": {"agree": 1, "disagree": 0}, "mean_difference": 1.37, "mean_absolute_difference_as_percent_of_the_mean_size": 44.3, "mean_absolute_difference_in_changes_between_members_as_percent_of_their_mean_size": 22.4}}}]}